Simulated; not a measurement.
{"formula": "AgHgSbSe2", "space_group": "P2_1/m", "property": "point defect", "of": {"defect": "Sb vacancy"}, "method": {"name": "r²SCAN+rVV10 supercell at one k-point, searched from several starting structures in PBEsol, corrected for its size, and set against HSE06's band edges", "program": "VASP 6.6.1, with our DFT code for the band edges and the permittivity, and pydefect 0.10.1 for the correction", "known_error": "This sort of defect wasn't checked systematically, but donors' levels deeper than 0.1 eV were 0.4 eV from measured ones on average, and anion vacancies' 0.6 eV; formation energies were 0.5 eV off for Schottky and Frenkel pairs, nearly all in halides, and a like calculation of neutral oxygen vacancies was 0.8 eV off."}, "notes": ["The remaining notes are on the crystal's structure and ground state.", "r²SCAN+rVV10 puts Cu's and Ag's filled d levels too high, so such a compound's gap is typically 0.6 to 1.1 eV too narrow, and can close."], "caution": "Some of these results are doubtful; see the notes after them.", "values": {"stable_charges": null, "transition_levels": null, "formation_energy_with_fermi_level_at_valence_band_top_eV": null, "formation_energy_with_fermi_level_in_mid_gap_eV": null}, "structure": {"cell": {"a": 5.651, "b": 5.695, "c": 8.904, "beta": 97.4}, "sites": [["Ag", "2e", 0.074, 0.25, 0.1286], ["Hg", "2e", 0.5443, 0.25, 0.0712], ["Sb", "2e", 0.2049, 0.25, 0.6331], ["Se", "2e", 0.8761, 0.25, 0.3958], ["Se", "2e", 0.9081, 0.25, 0.8275]], "relaxed_in": "r²SCAN+rVV10", "starting_structure": "a calculated one from the Alexandria database"}, "ground_state": {"method": "r²SCAN+rVV10", "program": "our DFT code", "energy_above_hull_meV_per_atom": 128, "magnetic_order": "none"}, "notes_on_the_results": {"notes": ["The perfect crystal gains by a distortion that a defect or a carrier set off in another calculation, so it is probably unstable at 0 K, and these numbers are for the undistorted form.", "Charges from +3 to −1 were calculated, in a supercell of 50 atoms whose images lie 11.1 Å apart. There, at one mean-value k-point, away from Γ, VASP relaxed nine defect structures with PBEsol, and then, with r²SCAN+rVV10, the best at each charge that the defect held. A relaxation stops, often at its first step in the second functional, once it is predicted to gain under 4 meV more in the first or 8 meV in the second, and that gain is counted. One that runs out of steps may have up to 50 meV left. The size correction (after Kumagai and Oba) uses a static permittivity taken as 12 to over 200 by axis. In our DFT code's perturbation theory with r²SCAN a polar vibration is imaginary, at 67i cm⁻¹, perhaps only for want of k-points, and that vibration is taken as real and very soft. That functional gives this crystal a direct gap of only 0.46 eV, so the permittivity is a rough one, from a coarse k-mesh that avoids the points of high symmetry.", "The band edges are HSE06's, by our DFT code, 0.4 eV apart. Aligned by the mean electrostatic potential, HSE06's valence-band top lies 0.05 eV below r²SCAN+rVV10's, and its conduction-band bottom 0.10 eV above r²SCAN+rVV10's, whose gap is 0.28 eV with the supercell's settings. These values leave out spin–orbit coupling, which narrows the ground state's gap by 0.07 eV. Unless it is said below, a deep level stays put while those edges move, so its depth changes by that edge's shift.", "The defect's levels aren't settled, since at a charge of +3, +1 and −1 the whole cell rearranged.", "These further numbers aren't settled. States at a charge of +3 and −1 aren't counted, since the whole cell rearranged. A state at a charge of +1 isn't counted, since the whole cell rearranged, and some of the charge is in a band. If they are counted, then by r²SCAN+rVV10's own states, at +3, +1 and −1, the charge is −1 throughout the gap, the uncounted state at a charge of +3 misses being stable by 1.16 eV and the uncounted state at a charge of +1 misses being stable by 0.21 eV. A carrier in a wide orbital is counted from its band edge there, and moves with it from r²SCAN to HSE06. The energy of so spread a hole depends on the cell. At its one k-point, the perfect crystal's highest filled level lies 0.34 eV below the valence-band top. In PBEsol the perfect supercell rearranges too, and falls by 0.48 eV, so a rearranged cell's energy may include a gain that isn't the defect's. The formation energy in mid-gap is then −0.63 eV, under the conditions of growth that favour the defect most.", "The remaining notes are on the crystal's structure and ground state.", "Started from a learned potential's guess instead, DFT relaxes the crystal into another form, with space group P2_1/m and 24.63 Å³ per atom, which is 86 meV per atom lower, and which the energy above the hull doesn't count."]}, "run_times": {"this_property": ["Our DFT code, r²SCAN single point, 2 runs (10 atoms): 13 s (36 k-points) and 26 s (140 k-points) on 4 vCPUs (AMD EPYC).", "Our DFT code, r²SCAN single point with band energies, 4 runs (10 atoms): from 16 s (60 k-points, bands at 4 k-points) to 43 s (90 k-points, bands at 83 k-points) on 4 vCPUs, summing to 1.8 min.", "Our DFT code, HSE06 single point with band energies, 3 runs (10 atoms, 60 k-points): from 6.3 min (bands at 8 k-points) to 7.7 min (bands at 15 k-points) on 16 vCPUs (AMD EPYC), summing to 20 min.", "Our DFT code, HSE06 single point (10 atoms, 60 k-points): 2.8 min on 16 vCPUs (AMD EPYC).", "Our DFT code, r²SCAN DFPT permittivity and Born charges with their ground state (10 atoms, 36 k-points): 31 min on 4 vCPUs (Intel Xeon Platinum 8259CL).", "Our DFT code, r²SCAN DFPT Γ-point phonons with their ground state (10 atoms, 36 k-points): 30 min on 4 vCPUs (AMD EPYC 9R45).", "pydefect, finite-size charge corrections, 15 runs: 2 to 4 s each on 4 vCPUs, summing to 47 s.", "Its runs, timed or not, include those on the perfect crystal, and any on an element, but not those behind its hull of competing phases."]}}